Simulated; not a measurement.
{"formula": "CuGaSe2", "space_group": "P3m1", "property": "orbital make-up of the electronic states", "method": {"name": "r²SCAN, with Löwdin's projections of the states", "program": "our DFT code", "known_error": "In our tests on 61 crystals, our DFT code and VASP agreed within 0.05 eV on a centre and 1 point on a share nine times in ten, but another choice of orbitals often changes a share by 10 to 60% of itself, and typically moves a centre by 0.1 eV, or by 0.3 for an early metal's d and 0.7 for a metal's p."}, "notes": ["Our DFT code projects the states on free atoms' orbitals, made orthogonal by Löwdin's method, and our own script averages over energy, so counts and shares are approximate.", "A shell's centre is the mean energy of the middle 80% of its filled states, over all its element's atoms, and its marks are the means around their 10% and 90% points. Its count includes its share of the bonds, so a formally empty shell has one too.", "Energies are from the Fermi level, and states are counted down to −12 eV, or −17 for Ga 4s, Ga 4p and Se 4p. A shell may have gaps between its marks, so its centre is a mean and needn't be a level. Weight in a distant band can pull a mark far out, and the centre too.", "Densities of states are of both spins, and are converged to about 5%, except beside narrow peaks and in dips. Those at the Fermi level are averaged over about 0.1 eV, so beside a steep edge they take in its tail.", "The rest of the states lies in shells that aren't named, such as most elements' outer s, or in no orbital, as between the atoms. Most metals' empty p shells aren't projected on, so their neighbours' counts and shares take in part of that weight.", "These states are calculated without spin–orbit coupling, which would split Se 4p.", "The remaining notes are on the crystal's structure and ground state.", "r²SCAN puts Cu's and Ag's filled d levels too high, so such a compound's gap is typically 0.6 to 1.1 eV too narrow, and can close."], "values": {"filled_shells": {"Cu 3d": {"electrons_per_atom": 9.8, "centre_eV": -2.37, "lower_mark_eV": -4.2, "upper_mark_eV": -1.3}, "Ga 4s": {"electrons_per_atom": 1.1, "centre_eV": -8.29, "lower_mark_eV": -14.6, "upper_mark_eV": -3.9}, "Ga 4p": {"electrons_per_atom": 1.6, "centre_eV": null, "lower_mark_eV": null, "upper_mark_eV": -2.8}, "Se 4p": {"electrons_per_atom": 4.6, "centre_eV": -4.51, "lower_mark_eV": -7.1, "upper_mark_eV": -1.6}}, "states_at_the_fermi_level_per_eV_per_atom": 0.14, "mean_states_per_eV_per_atom_in_ranges_from_the_fermi_level": {"−1.5 to 0 eV": 0.39, "−0.3 to 0 eV": 0.17, "0 to 0.3 eV": 0.087, "0 to 1.5 eV": 0.3}, "shares_at_the_fermi_level_percent": {"Se 4p": 48, "Cu 3d": 35, "Ga 4s": 7, "Ga 4p": 5, "the rest": 5}, "states_at_the_fermi_level_per_eV_per_atom_of_its_element": {"Cu 3d": 0.2, "Ga 4s": 0.037, "Ga 4p": 0.03, "Se 4p": 0.13}}, "structure": {"cell": {"a": 3.965, "c": 6.497}, "sites": [["Cu", "1a", 0, 0, 0], ["Ga", "1b", "1/3", "2/3", 0.4552], ["Se", "1a", 0, 0, 0.621], ["Se", "1b", "1/3", "2/3", 0.0953]], "relaxed_in": "r²SCAN", "starting_structure": "a calculated one from the Alexandria database"}, "ground_state": {"method": "r²SCAN", "program": "our DFT code", "energy_above_hull_meV_per_atom": 92, "magnetic_order": "none"}, "notes_on_the_results": {"notes": ["Part of Ga 4p lies far down, among the s bands, which pull its lower mark down to −14.8 eV, and can pull its centre too, which comes out at −7.01 eV, so neither is given as a value.", "Within 1.5 eV of the Fermi level the density of states, per eV and atom and averaged over about 0.1 eV, is highest (1.08) at the lower end of that range. Within 1.5 eV of the Fermi level it is lowest (0.076) at +0.15 eV.", "The remaining notes are on the crystal's structure and ground state.", "The crystal lies 92 meV per atom above another structure of this formula, a measured one (COD 1563485) in space group I-42d."]}, "run_times": {"this_property": ["Our DFT code, r²SCAN single point with density of states (4 atoms, 600 k-points, 3,610-point k-mesh for the density of states): 37 s on 4 vCPUs (AMD EPYC)."]}}